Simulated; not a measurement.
{"material": "amorphous Si₅₇H₃₅C₈ at 2.213 g/cm³", "nominal_atomic_percent": {"C": 8.0, "H": 35.0, "Si": 57.0}, "how_its_cells_were_made": "Learned potentials (NEPs) cooled 6 melts of about 132 atoms (starting temperature 2100 to 3300 K) at 4.6 to 7.3 K/ps, at the stated density. Of several coolings of each, the amorphous one of lowest energy was annealed by the learned potential PET-MAD. The amorphous ones were 6 from NEP89. VASP, in r²SCAN+rVV10 without spin, then relaxed each glass's atoms at 0 K. Springs hindered gas molecules from forming while it was hot. The density is an input. So fast a quench leaves far more dangling bonds than a real film has, and the composition may really crystallise or unmix.", "caution": "Some of these results are doubtful; see the notes after them.", "remarks": ["Some of these results are doubtful; see the notes after them."], "cell": "Number 6 of 6. One cell's values scatter about the glass's.", "atoms_in_the_cell": {"C": 10, "H": 46, "Si": 75}, "structure": {"method": "A learned potential's quench, last relaxed in r²SCAN+rVV10 by our DFT code.", "cubic_cell_side_angstrom": 11.948, "positions_angstrom": {"C": [[11.44, 0.25, 7.52], [5.04, 0.79, 7.4], [3.28, 1.13, 11.78], [1.89, 0.03, 10.1], [11.8, 11.19, 6.41], [1.76, 2.39, 7.63], [0.54, 0.69, 1.62], [3.24, 0.62, 10.37], [2.12, 3.36, 3.48], [2.94, 0.78, 4.94]], "H": [[11.76, 0.47, 2.4], [4.03, 11.82, 10.24], [2.64, 2.99, 7.83], [4.16, 1.74, 0.04], [5.33, 1.01, 8.43], [3.29, 0.27, 0.51], [1.98, 1.35, 7.84], [1.56, 11.35, 10.93], [5.15, 11.67, 7.23], [1.73, 2.42, 3.14], [1.89, 11.37, 9.2], [3.88, 0.29, 4.7], [3.82, 6.02, 0.21], [2.48, 0.27, 5.78], [3.9, 10.51, 5.58], [11.33, 2.85, 3.26], [3.12, 10.16, 11.2], [3.98, 1.04, 7.29], [0.93, 2.72, 8.25], [0.36, 11.73, 5.6], [1.58, 4.16, 2.97], [4.3, 10.14, 9.11], [11.33, 1.27, 7.15], [3.46, 1.4, 9.64], [3.13, 1.81, 5.21], [1.96, 2.86, 10.19], [0.8, 10.94, 3.54], [3.17, 10.81, 3.01], [3.59, 3.99, 1.37], [3.56, 3.6, 6.05], [7.91, 4.32, 4.49], [1.5, 2.49, 6.58], [2.4, 1.72, 0.09], [2.39, 10.96, 7.3], [10.51, 11.92, 8.0], [2.29, 0.74, 4.08], [1.55, 0.45, 1.97], [0.51, 1.75, 1.38], [1.99, 3.47, 4.55], [3.18, 3.4, 3.25], [1.15, 0.82, 9.99], [0.25, 0.28, 8.3], [11.23, 8.91, 3.29], [0.66, 1.68, 4.94], [0.33, 0.1, 0.73], [3.81, 1.1, 2.27]], "Si": [[9.63, 1.13, 5.25], [8.95, 9.41, 9.99], [6.1, 4.62, 11.91], [5.14, 4.91, 3.78], [2.96, 3.94, 10.32], [1.36, 8.75, 1.46], [9.23, 4.73, 1.6], [7.77, 5.5, 7.53], [10.34, 6.31, 9.78], [10.11, 10.83, 5.58], [8.31, 1.97, 6.99], [11.44, 7.22, 7.94], [4.71, 8.17, 3.37], [5.62, 9.88, 9.77], [6.8, 1.9, 10.65], [1.56, 6.45, 1.9], [5.88, 3.58, 2.08], [2.43, 5.72, 8.98], [1.05, 5.73, 7.05], [9.57, 10.38, 1.68], [6.21, 6.9, 0.22], [11.26, 4.46, 5.92], [8.16, 3.74, 11.3], [6.37, 0.7, 4.16], [1.23, 10.07, 7.01], [6.07, 7.62, 9.96], [6.67, 6.79, 5.94], [2.81, 4.9, 0.48], [3.01, 8.82, 11.81], [8.13, 9.34, 0.2], [8.32, 1.01, 9.17], [6.55, 6.76, 3.69], [10.09, 7.68, 6.18], [11.4, 2.48, 4.7], [0.56, 3.88, 0.2], [10.45, 6.12, 4.43], [8.41, 7.01, 1.0], [11.4, 5.58, 1.48], [0.55, 9.01, 8.94], [6.61, 0.54, 0.58], [1.95, 10.02, 3.3], [7.52, 10.84, 8.89], [5.73, 4.62, 8.05], [4.57, 6.51, 8.64], [8.41, 1.37, 3.38], [10.05, 0.48, 10.69], [4.62, 7.55, 6.61], [4.92, 8.62, 1.13], [11.3, 9.37, 0.48], [5.02, 3.83, 5.92], [8.9, 0.58, 1.19], [6.08, 1.78, 6.18], [2.66, 6.72, 5.66], [6.05, 10.33, 0.06], [5.26, 1.37, 2.29], [9.43, 3.98, 7.34], [0.39, 5.9, 11.01], [9.85, 2.66, 0.66], [8.16, 7.39, 8.96], [5.21, 3.48, 10.02], [1.82, 7.58, 10.28], [11.19, 2.57, 10.69], [8.02, 8.36, 6.85], [6.88, 10.48, 4.72], [9.77, 4.1, 9.64], [8.75, 7.32, 3.28], [11.05, 10.3, 10.29], [8.09, 10.62, 6.69], [7.97, 3.6, 3.18], [1.74, 8.74, 5.21], [10.47, 7.26, 0.01], [3.27, 6.3, 3.51], [4.88, 9.45, 5.3], [11.61, 8.1, 4.49], [8.93, 9.67, 3.81]]}}, "density": {"method": "It's an input.", "g_per_cm3": 2.21}, "pressure": {"method": "The static pressure at that density, in r²SCAN+rVV10 by our DFT code.", "known_error": "It was within 1.5 GPa of VASP's in 19 films. It depends on the quench, and isn't a prediction of a deposited film's stress.", "gpa": 6.4}, "thermal_conductivity": {"method": "Calculated by the harmonic theory of Allen and Feldman, in r²SCAN+rVV10 without spin, by our plane-wave PAW DFT code. That relaxed the cell's atoms again at its volume, to 0.003 eV/Å, and found its force constants by perturbation theory, at 500 eV and the k-point (¼, ¼, ¼). They were interpolated to 4×4×4 wavevectors. The long-ranged forces of the Born charges are left out in this cell, where the filled and empty levels at that k-point, which may be a defect's, lie within 0.5 eV, and the levels there are smeared by 0.05 eV. A mode's diffusivity sums its couplings to the others by the heat flux, and we gave that sum's delta function a Gaussian's standard deviation of 1.1 meV, which is four spacings of the lower half of the modes. The modes have Bose–Einstein statistics, and the structure is frozen at every temperature. Anharmonicity, the long free paths of sound waves, any electrons' heat and a film's interfaces are left out.", "known_error": "It failed its check, and can read far too low. For 17 films of silicon nitride, silicon and carbon at room temperature, it gave a median 0.7 of the measured value, and 0.4 to 1.0 for eight in ten. It told them apart no better than one constant does. Hydrogenated silicon came out at a third of the measured value, and a bulk diamond-like carbon at under a tenth. Three carbon films read 0.8 to 1.5 at room temperature, and 0.4 to 0.9 at 100 K.", "cautions": ["Some of these results are doubtful; see the notes after them."], "at_300_k_w_per_m_k": 0.588, "along_x_y_and_z_at_300_k_w_per_m_k": [0.543, 0.594, 0.627], "by_temperature_w_per_m_k": {"100 K": 0.367, "150 K": 0.469, "200 K": 0.529, "250 K": 0.565, "300 K": 0.588, "400 K": 0.613, "500 K": 0.627, "600 K": 0.634}, "notes_on_the_results": {"cautions": ["In this cell, halving or doubling the Gaussian changes the value at 100 K by 10%."]}}, "notes_on_the_results": {"caution": ["Some or all of this glass's cells have partly unmixed, into domains about as wide as a cell. So the values can depend on the cell's size, and needn't be a uniform glass's."], "remarks": ["The cells together hold free molecules, which a real film might lose: 3 C3H8, 12 CH4."]}, "run_times": ["r²SCAN+rVV10 relaxation, perturbation theory and Allen–Feldman sums in our DFT code (131 atoms): 1,510 s on 16 vCPUs (AMD EPYC)."]}